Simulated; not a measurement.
{"material": "Si₀.₈₇₅Ge₀.₁₂₅/Si₀.₉₆₈₇₅Sn₀.₀₃₁₂₅ on Si(110)", "family": "junctions of silicon, germanium and tin", "design": {"substrate": "Si", "face": "110", "first": "Si0.875Ge0.125", "second": "Si0.96875Sn0.03125"}, "junction": "Si₀.₈₇₅Ge₀.₁₂₅/Si₀.₉₆₈₇₅Sn₀.₀₃₁₂₅ on Si(110)", "substrate": "Si", "face": "110", "method": "VASP. Each layer is strained to the substrate's lattice and relaxed in r²SCAN+rVV10. Its band edges are HSE06's, plus the shift that spin–orbit coupling gives the valence edge in r²SCAN. A superlattice of the two, relaxed in r²SCAN, lines them up. An alloy's conduction edge is the centre of its lowest unfolded valley. Its valence edge comes from the centre of its cell's three top levels, split again by the standard three-band formula, with its parents' calculated splitting under this strain and the cell's own strength of spin–orbit coupling.", "check_against_measurements": {"summary": "Against 19 measured junctions on (001), the barrier for holes missed by 0.10 eV on average, which passed narrowly. Most were measured by only one laboratory each, 17 have pure silicon as one side, and only three differ in tin, by up to 10%. The four barriers for electrons all join silicon to alloys with at most 35% germanium, so those in germanium-rich or tin alloys are unchecked, as are junctions of germanium with its tin alloys, the (110) face and the gaps.", "properties": {"barrier for holes": {"bar": "met", "least_change_taken_as_resolved": "0.2 eV"}, "barrier for electrons": {"bar": "missed, with only four measured junctions against the six needed, though those were 0.05 eV off on average", "least_change_taken_as_resolved": "0.2 eV"}}}, "limits": "The atoms are at rest and the interfaces abrupt. Each layer is taken as coherent and uniform, whether or not it could be grown so. This method's gaps are mostly too small, by up to about 0.3 eV in cubic III–V compounds, 0.5 in cubic II–VI ones and 0.9 in ZnO, so it can close a narrow gap that is really open. Against the centre of the top levels in cells of 256 atoms, in r²SCAN without spin–orbit coupling, an alloy's valence edge was mostly within 0.04 eV, but up to 0.12 too low in alloys of very unlike anions, whose highest, partly localised level lay up to 0.18 above it. The small cell also mixes the valleys, so the conduction edge can lie 0.3 eV above the cell's lowest level, and is then uncertain by about 0.1.", "definition": "A barrier is the step in energy that a carrier meets in passing from the first layer into the second, as the mean of the superlattice's two interfaces. For electrons it is the second layer's conduction edge less the first's, and for holes the first layer's valence edge less the second's.", "barriers_eV": {"HSE06": {"electrons": -0.06, "holes": -0.007}, "HSE06 with spin–orbit coupling": {"electrons": -0.06, "holes": -0.008}}, "alignment_as_calculated": "of type I, with both carriers in the second layer, though its smaller barrier is near enough to zero for the method's error to change the type", "first_layer": {"material": "Si0.875Ge0.125", "cell": "one special quasirandom structure of 32 atoms", "unstrained_a_by_Vegards_law_A": 5.459, "mean_strain_in_plane_percent": -0.49, "strain_along_growth_axis_percent": 0.13, "mean_tensile_stress_in_plane_GPa": -0.9, "mean_bond_lengths_A": {"Ge–Ge": 2.418, "Si–Ge": 2.382, "Si–Si": 2.349}, "band_gap_eV": {"HSE06": 1.039, "HSE06 with spin–orbit coupling": 1.016}, "HSE06_valleys_above_conduction_edge_eV": {"Δ": [0.03, 0.04, 0.0], "X": [0.12, 0.16, 0.07], "L": [1.03, 1.03, 0.96, 0.95], "Γ": [2.12]}, "splitting_of_top_two_valence_bands_from_its_parents_under_this_strain_eV": 0.034, "small_cells_own_highest_level_above_the_valence_edge_eV": -0.003, "structure_before_relaxing": {"cell_A": [[7.682, 0.0, 0.0], [0.0, 10.864, 0.0], [0.0, 0.0, 7.743]], "symbols": ["Si", "Si", "Si", "Si", "Si", "Si", "Si", "Ge", "Si", "Si", "Si", "Si", "Si", "Ge", "Si", "Ge", "Si", "Si", "Si", "Si", "Si", "Si", "Si", "Si", "Si", "Si", "Si", "Si", "Si", "Si", "Ge", "Si"], "positions_A": [[0.0, 0.0, 0.968], [0.0, 1.358, 2.904], [1.92, 2.716, 2.904], [1.92, 4.074, 0.968], [0.0, 0.0, 4.84], [0.0, 1.358, 6.775], [1.92, 2.716, 6.775], [1.92, 4.074, 4.84], [0.0, 5.432, 0.968], [0.0, 6.79, 2.904], [1.92, 8.148, 2.904], [1.92, 9.506, 0.968], [0.0, 5.432, 4.84], [0.0, 6.79, 6.775], [1.92, 8.148, 6.775], [1.92, 9.506, 4.84], [3.841, 0.0, 0.968], [3.841, 1.358, 2.904], [5.762, 2.716, 2.904], [5.762, 4.074, 0.968], [3.841, 0.0, 4.84], [3.841, 1.358, 6.775], [5.762, 2.716, 6.775], [5.762, 4.074, 4.84], [3.841, 5.432, 0.968], [3.841, 6.79, 2.904], [5.762, 8.148, 2.904], [5.762, 9.506, 0.968], [3.841, 5.432, 4.84], [3.841, 6.79, 6.775], [5.762, 8.148, 6.775], [5.762, 9.506, 4.84]]}, "structure_after_relaxing": {"cell_A": [[7.682, 0.0, 0.0], [0.0, 10.864, 0.0], [0.0, 0.0, 7.73]], "symbols": ["Si", "Si", "Si", "Si", "Si", "Si", "Si", "Ge", "Si", "Si", "Si", "Si", "Si", "Ge", "Si", "Ge", "Si", "Si", "Si", "Si", "Si", "Si", "Si", "Si", "Si", "Si", "Si", "Si", "Si", "Si", "Ge", "Si"], "positions_A": [[0.0, 0.001, 0.97], [-0.003, 1.361, 2.892], [1.924, 2.693, 2.875], [1.924, 4.06, 0.973], [-0.019, 0.027, 4.828], [-0.007, 1.356, 6.771], [1.92, 2.698, 6.787], [1.923, 4.06, 4.824], [-0.001, 5.403, 0.994], [-0.006, 6.788, 2.892], [1.921, 8.13, 2.875], [1.925, 9.507, 0.97], [-0.02, 5.429, 4.804], [0.017, 6.766, 6.771], [1.944, 8.149, 6.787], [1.924, 9.507, 4.828], [3.842, 0.007, 0.973], [3.845, 1.361, 2.892], [5.758, 2.719, 2.895], [5.757, 4.066, 0.97], [3.861, 0.032, 4.824], [3.848, 1.357, 6.771], [5.762, 2.724, 6.768], [5.757, 4.069, 4.828], [3.841, 5.424, 0.97], [3.847, 6.788, 2.892], [5.761, 8.156, 2.895], [5.759, 9.528, 0.994], [3.86, 5.449, 4.828], [3.825, 6.769, 6.771], [5.736, 8.178, 6.767], [5.759, 9.531, 4.804]]}}, "second_layer": {"material": "Si0.96875Sn0.03125", "cell": "one special quasirandom structure of 32 atoms", "unstrained_a_by_Vegards_law_A": 5.466, "mean_strain_in_plane_percent": -0.62, "strain_along_growth_axis_percent": 0.28, "mean_tensile_stress_in_plane_GPa": -1.3, "mean_bond_lengths_A": {"Si–Si": 2.35, "Si–Sn": 2.511}, "band_gap_eV": {"HSE06": 0.971, "HSE06 with spin–orbit coupling": 0.948}, "HSE06_valleys_above_conduction_edge_eV": {"Δ": [0.07, 0.07, 0.0], "X": [0.17, 0.17, 0.08], "L": [1.16, 1.16, 1.05, 1.05], "Γ": [2.1]}, "splitting_of_top_two_valence_bands_from_its_parents_under_this_strain_eV": 0.041, "small_cells_own_highest_level_above_the_valence_edge_eV": 0.004, "structure_before_relaxing": {"cell_A": [[7.682, 0.0, 0.0], [0.0, 10.864, 0.0], [0.0, 0.0, 7.759]], "symbols": ["Si", "Si", "Si", "Si", "Si", "Si", "Si", "Si", "Si", "Si", "Si", "Si", "Si", "Si", "Si", "Si", "Si", "Si", "Si", "Si", "Si", "Si", "Si", "Si", "Si", "Si", "Si", "Si", "Si", "Sn", "Si", "Si"], "positions_A": [[0.0, 0.0, 0.97], [0.0, 1.358, 2.91], [1.92, 2.716, 2.91], [1.92, 4.074, 0.97], [0.0, 0.0, 4.849], [0.0, 1.358, 6.789], [1.92, 2.716, 6.789], [1.92, 4.074, 4.849], [0.0, 5.432, 0.97], [0.0, 6.79, 2.91], [1.92, 8.148, 2.91], [1.92, 9.506, 0.97], [0.0, 5.432, 4.849], [0.0, 6.79, 6.789], [1.92, 8.148, 6.789], [1.92, 9.506, 4.849], [3.841, 0.0, 0.97], [3.841, 1.358, 2.91], [5.762, 2.716, 2.91], [5.762, 4.074, 0.97], [3.841, 0.0, 4.849], [3.841, 1.358, 6.789], [5.762, 2.716, 6.789], [5.762, 4.074, 4.849], [3.841, 5.432, 0.97], [3.841, 6.79, 2.91], [5.762, 8.148, 2.91], [5.762, 9.506, 0.97], [3.841, 5.432, 4.849], [3.841, 6.79, 6.789], [5.762, 8.148, 6.789], [5.762, 9.506, 4.849]]}, "structure_after_relaxing": {"cell_A": [[7.682, 0.0, 0.0], [0.0, 10.864, 0.0], [0.0, 0.0, 7.751]], "symbols": ["Si", "Si", "Si", "Si", "Si", "Si", "Si", "Si", "Si", "Si", "Si", "Si", "Si", "Si", "Si", "Si", "Si", "Si", "Si", "Si", "Si", "Si", "Si", "Si", "Si", "Si", "Si", "Si", "Si", "Sn", "Si", "Si"], "positions_A": [[0.0, 0.03, 0.988], [0.0, 1.353, 2.907], [1.901, 2.691, 2.907], [1.9, 4.043, 0.988], [0.0, 0.03, 4.826], [-0.0, 1.357, 6.783], [1.921, 2.718, 6.783], [1.9, 4.043, 4.826], [-0.0, 5.439, 0.971], [-0.0, 6.787, 2.907], [1.918, 8.148, 2.907], [1.902, 9.531, 0.988], [-0.0, 5.439, 4.843], [-0.0, 6.793, 6.783], [1.807, 8.251, 6.783], [1.902, 9.531, 4.826], [3.841, 0.004, 0.969], [3.841, 1.354, 2.907], [5.781, 2.691, 2.907], [5.782, 4.043, 0.988], [3.841, 0.004, 4.845], [3.841, 1.355, 6.783], [5.761, 2.718, 6.783], [5.782, 4.043, 4.826], [3.841, 5.335, 1.085], [3.841, 6.783, 2.907], [5.764, 8.148, 2.907], [5.78, 9.531, 0.988], [3.841, 5.335, 4.729], [3.841, 6.783, 6.783], [5.875, 8.251, 6.783], [5.78, 9.531, 4.826]]}}, "superlattice_before_relaxing": {"cell_A": [[7.682, 0.0, 0.0], [0.0, 10.864, 0.0], [0.0, 0.0, 30.963]], "symbols": ["Si", "Si", "Si", "Si", "Si", "Si", "Si", "Ge", "Si", "Si", "Si", "Si", "Si", "Ge", "Si", "Ge", "Si", "Si", "Si", "Si", "Si", "Si", "Si", "Si", "Si", "Si", "Si", "Si", "Si", "Si", "Ge", "Si", "Si", "Si", "Si", "Si", "Si", "Si", "Si", "Ge", "Si", "Si", "Si", "Si", "Si", "Ge", "Si", "Ge", "Si", "Si", "Si", "Si", "Si", "Si", "Si", "Si", "Si", "Si", "Si", "Si", "Si", "Si", "Ge", "Si", "Si", "Si", "Si", "Si", "Si", "Si", "Si", "Si", "Si", "Si", "Si", "Si", "Si", "Si", "Si", "Si", "Si", "Si", "Si", "Si", "Si", "Si", "Si", "Si", "Si", "Si", "Si", "Si", "Si", "Sn", "Si", "Si", "Si", "Si", "Si", "Si", "Si", "Si", "Si", "Si", "Si", "Si", "Si", "Si", "Si", "Si", "Si", "Si", "Si", "Si", "Si", "Si", "Si", "Si", "Si", "Si", "Si", "Si", "Si", "Si", "Si", "Sn", "Si", "Si"], "positions_A": [[0.0, 0.001, 0.97], [7.679, 1.361, 2.892], [1.924, 2.693, 2.875], [1.924, 4.06, 0.973], [7.663, 0.027, 4.828], [7.675, 1.356, 6.771], [1.92, 2.698, 6.787], [1.923, 4.06, 4.824], [7.681, 5.403, 0.994], [7.676, 6.788, 2.892], [1.921, 8.13, 2.875], [1.925, 9.507, 0.97], [7.662, 5.429, 4.804], [0.017, 6.766, 6.771], [1.944, 8.149, 6.787], [1.924, 9.507, 4.828], [3.842, 0.007, 0.973], [3.845, 1.361, 2.892], [5.758, 2.719, 2.895], [5.757, 4.066, 0.97], [3.861, 0.032, 4.824], [3.848, 1.357, 6.771], [5.762, 2.724, 6.768], [5.757, 4.069, 4.828], [3.841, 5.424, 0.97], [3.847, 6.788, 2.892], [5.761, 8.156, 2.895], [5.759, 9.528, 0.994], [3.86, 5.449, 4.828], [3.825, 6.769, 6.771], [5.736, 8.178, 6.767], [5.759, 9.531, 4.804], [0.0, 0.001, 8.7], [7.679, 1.361, 10.622], [1.924, 2.693, 10.605], [1.924, 4.06, 8.703], [7.663, 0.027, 12.558], [7.675, 1.356, 14.501], [1.92, 2.698, 14.517], [1.923, 4.06, 12.554], [7.681, 5.403, 8.724], [7.676, 6.788, 10.622], [1.921, 8.13, 10.606], [1.925, 9.507, 8.701], [7.662, 5.429, 12.534], [0.017, 6.766, 14.501], [1.944, 8.149, 14.518], [1.924, 9.507, 12.558], [3.842, 0.007, 8.703], [3.845, 1.361, 10.622], [5.758, 2.719, 10.625], [5.757, 4.066, 8.7], [3.861, 0.032, 12.555], [3.848, 1.357, 14.501], [5.762, 2.724, 14.498], [5.757, 4.069, 12.558], [3.841, 5.424, 8.701], [3.847, 6.788, 10.622], [5.761, 8.156, 10.625], [5.759, 9.528, 8.724], [3.86, 5.449, 12.558], [3.825, 6.769, 14.501], [5.736, 8.178, 14.497], [5.759, 9.531, 12.534], [0.0, 0.03, 16.448], [0.0, 1.353, 18.367], [1.901, 2.691, 18.367], [1.9, 4.043, 16.448], [0.0, 0.03, 20.286], [0.0, 1.357, 22.243], [1.921, 2.718, 22.243], [1.9, 4.043, 20.286], [0.0, 5.439, 16.431], [0.0, 6.787, 18.367], [1.918, 8.148, 18.367], [1.902, 9.531, 16.448], [0.0, 5.439, 20.303], [0.0, 6.793, 22.243], [1.807, 8.251, 22.243], [1.902, 9.531, 20.286], [3.841, 0.004, 16.429], [3.841, 1.354, 18.367], [5.781, 2.691, 18.367], [5.782, 4.043, 16.448], [3.841, 0.004, 20.305], [3.841, 1.355, 22.243], [5.761, 2.718, 22.243], [5.782, 4.043, 20.286], [3.841, 5.335, 16.545], [3.841, 6.783, 18.367], [5.764, 8.148, 18.367], [5.78, 9.531, 16.448], [3.841, 5.335, 20.189], [3.841, 6.783, 22.243], [5.875, 8.251, 22.243], [5.78, 9.531, 20.286], [0.0, 0.03, 24.199], [0.0, 1.353, 26.119], [1.901, 2.691, 26.119], [1.9, 4.043, 24.2], [0.0, 0.03, 28.038], [0.0, 1.357, 29.994], [1.921, 2.718, 29.994], [1.9, 4.043, 28.038], [0.0, 5.439, 24.183], [0.0, 6.787, 26.119], [1.918, 8.148, 26.119], [1.902, 9.531, 24.2], [0.0, 5.439, 28.054], [0.0, 6.793, 29.994], [1.807, 8.251, 29.994], [1.902, 9.531, 28.037], [3.841, 0.004, 24.181], [3.841, 1.354, 26.119], [5.781, 2.691, 26.119], [5.782, 4.043, 24.2], [3.841, 0.004, 28.057], [3.841, 1.355, 29.994], [5.761, 2.718, 29.994], [5.782, 4.043, 28.038], [3.841, 5.335, 24.297], [3.841, 6.783, 26.119], [5.764, 8.148, 26.119], [5.78, 9.531, 24.2], [3.841, 5.335, 27.94], [3.841, 6.783, 29.994], [5.875, 8.251, 29.994], [5.78, 9.531, 28.037]]}, "superlattice_after_relaxing": {"cell_A": [[7.682, 0.0, 0.0], [0.0, 10.864, 0.0], [0.0, 0.0, 30.963]], "symbols": ["Si", "Si", "Si", "Si", "Si", "Si", "Si", "Ge", "Si", "Si", "Si", "Si", "Si", "Ge", "Si", "Ge", "Si", "Si", "Si", "Si", "Si", "Si", "Si", "Si", "Si", "Si", "Si", "Si", "Si", "Si", "Ge", "Si", "Si", "Si", "Si", "Si", "Si", "Si", "Si", "Ge", "Si", "Si", "Si", "Si", "Si", "Ge", "Si", "Ge", "Si", "Si", "Si", "Si", "Si", "Si", "Si", "Si", "Si", "Si", "Si", "Si", "Si", "Si", "Ge", "Si", "Si", "Si", "Si", "Si", "Si", "Si", "Si", "Si", "Si", "Si", "Si", "Si", "Si", "Si", "Si", "Si", "Si", "Si", "Si", "Si", "Si", "Si", "Si", "Si", "Si", "Si", "Si", "Si", "Si", "Sn", "Si", "Si", "Si", "Si", "Si", "Si", "Si", "Si", "Si", "Si", "Si", "Si", "Si", "Si", "Si", "Si", "Si", "Si", "Si", "Si", "Si", "Si", "Si", "Si", "Si", "Si", "Si", "Si", "Si", "Si", "Si", "Sn", "Si", "Si"], "positions_A": [[-0.003, 0.048, 0.993], [7.675, 1.357, 2.933], [1.911, 2.681, 2.877], [1.897, 4.043, 0.973], [7.663, 0.008, 4.847], [7.675, 1.351, 6.779], [1.919, 2.696, 6.788], [1.928, 4.06, 4.823], [7.679, 5.439, 0.951], [7.674, 6.789, 2.879], [1.92, 8.13, 2.863], [1.897, 9.54, 0.972], [7.662, 5.427, 4.796], [0.018, 6.763, 6.768], [1.946, 8.147, 6.795], [1.929, 9.498, 4.827], [3.844, 0.002, 0.947], [3.848, 1.358, 2.874], [5.77, 2.712, 2.91], [5.785, 4.04, 0.977], [3.86, 0.034, 4.816], [3.848, 1.354, 6.77], [5.763, 2.722, 6.772], [5.754, 4.072, 4.835], [3.844, 5.326, 1.118], [3.849, 6.788, 2.94], [5.762, 8.16, 2.876], [5.785, 9.539, 0.964], [3.86, 5.457, 4.868], [3.823, 6.766, 6.804], [5.733, 8.175, 6.769], [5.753, 9.524, 4.798], [-0.0, 0.0, 8.709], [7.678, 1.357, 10.629], [1.922, 2.69, 10.613], [1.922, 4.055, 8.709], [7.662, 0.026, 12.563], [7.673, 1.351, 14.507], [1.919, 2.693, 14.534], [1.922, 4.055, 12.566], [7.681, 5.401, 8.727], [7.676, 6.785, 10.629], [1.921, 8.129, 10.614], [1.924, 9.507, 8.707], [7.661, 5.427, 12.545], [0.016, 6.764, 14.517], [1.946, 8.144, 14.529], [1.923, 9.507, 12.57], [3.842, 0.006, 8.706], [3.844, 1.358, 10.629], [5.759, 2.715, 10.632], [5.758, 4.062, 8.707], [3.861, 0.032, 12.565], [3.85, 1.354, 14.516], [5.763, 2.725, 14.509], [5.758, 4.064, 12.565], [3.841, 5.417, 8.719], [3.847, 6.786, 10.629], [5.761, 8.154, 10.632], [5.759, 9.527, 8.728], [3.861, 5.443, 12.553], [3.825, 6.765, 14.482], [5.733, 8.178, 14.511], [5.759, 9.529, 12.543], [0.003, -0.017, 16.424], [0.003, 1.355, 18.325], [1.912, 2.701, 18.364], [1.927, 4.06, 16.449], [-0.0, 0.049, 20.267], [0.0, 1.363, 22.234], [1.923, 2.721, 22.241], [1.897, 4.042, 20.285], [0.001, 5.402, 16.476], [0.002, 6.786, 18.38], [1.919, 8.149, 18.379], [1.93, 9.498, 16.447], [-0.001, 5.44, 20.31], [-0.0, 6.795, 22.245], [1.805, 8.253, 22.238], [1.897, 9.539, 20.287], [3.839, 0.009, 16.455], [3.838, 1.356, 18.384], [5.77, 2.697, 18.351], [5.754, 4.069, 16.441], [3.842, 0.003, 20.313], [3.841, 1.357, 22.244], [5.76, 2.722, 22.238], [5.785, 4.038, 20.277], [3.838, 5.431, 16.404], [3.839, 6.785, 18.319], [5.763, 8.145, 18.385], [5.754, 9.521, 16.479], [3.842, 5.326, 20.142], [3.842, 6.783, 22.204], [5.878, 8.254, 22.242], [5.785, 9.538, 20.291], [0.0, 0.033, 24.19], [0.0, 1.358, 26.111], [1.903, 2.695, 26.11], [1.902, 4.048, 24.193], [0.0, 0.033, 28.033], [0.002, 1.363, 29.99], [1.923, 2.724, 29.979], [1.902, 4.048, 28.026], [0.0, 5.44, 24.181], [-0.0, 6.79, 26.112], [1.918, 8.151, 26.11], [1.903, 9.532, 24.194], [0.001, 5.44, 28.043], [0.001, 6.794, 29.978], [1.804, 8.256, 29.983], [1.903, 9.533, 28.026], [3.841, 0.006, 24.178], [3.841, 1.357, 26.112], [5.78, 2.696, 26.111], [5.78, 4.048, 24.193], [3.841, 0.006, 28.046], [3.84, 1.357, 29.98], [5.76, 2.719, 29.984], [5.78, 4.047, 28.031], [3.841, 5.345, 24.278], [3.842, 6.786, 26.112], [5.765, 8.152, 26.112], [5.779, 9.533, 24.196], [3.841, 5.345, 27.946], [3.839, 6.784, 30.019], [5.878, 8.25, 29.981], [5.78, 9.533, 28.028]]}, "run_times": ["r²SCAN+rVV10 relaxation of a strained layer in VASP, 2 runs (32 atoms): 726 to 736 s each on 16 vCPUs (AMD EPYC, Intel Xeon).", "r²SCAN and HSE06 levels of a strained layer in VASP, 2 runs (32 atoms): 373 to 685 s each on 16 vCPUs (AMD EPYC).", "r²SCAN levels of a strained layer, without and with spin–orbit coupling, in VASP, 2 runs (32 atoms): 274 to 279 s each on 16 vCPUs (AMD EPYC, Intel Xeon).", "r²SCAN relaxation of the superlattice in VASP (128 atoms): 502 s on 60 vCPUs (AMD EPYC)."]}